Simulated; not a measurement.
{"series": "A metal's adatom takes a ligand from the terrace and desorbs (the metal and its face: Al on RuAl(110); the atoms of that element that it already has: 2; its other ligands, which are O atoms: 0; the atoms of that element on the cell's terrace: 4)", "what_changes": "the element that it takes", "about": "These values are gathered from the members' own records, and the series may have further members that aren't given here. A pair of members is compared in the methods that have both. The methods disagree on it if two put it in opposite orders, each by more than any stated margin, and it's otherwise too close to tell if one is within that margin. Signs are counted likewise. A percentage is null where the mean size is within the margin. Agreement between methods doesn't show that they're right.", "quantities": [{"quantity": "the barrier to the ligand's uptake, from the lowest earlier minimum, in eV", "methods_and_checks": ["Plane-wave PAW DFT on slabs in the DFT code, with no zero-point terms. A learned potential proposed the structures, r²SCAN+rVV10 converged them, and any other method is a single point on those. This sort of step hasn't been checked against measurements. In a related check of 14 measured bonds of H, O, Cl and I atoms to metals, r²SCAN+rVV10 overbound by a mean 12% (28% in the four with a halogen), where RPBE erred by 5%. RPBE has no dispersion term, so can put a state that dispersion binds, as it does a large adsorbed molecule, far too high. The methods' agreement is therefore also counted without it. Each member's path starts from just one arrangement. So a difference of several tenths of an eV, or as much as a barrier itself, may only reflect the side from which the ligand comes, or a missed path."], "members": [{"member": "F", "note": "Its own record lists a doubt. Its path ends 0.40 eV above the lowest adsorbed product found. ", "r²SCAN+rVV10": 0.48, "rev-vdW-DF2": 0.32, "RPBE": 0.31}, {"member": "Cl", "note": "Its own record lists a doubt. Its path ends 0.22 eV above the lowest adsorbed product found.", "r²SCAN+rVV10": 0.28, "rev-vdW-DF2": 0.27, "RPBE": 0.24}, {"member": "Br", "note": "Its own record lists a doubt.", "r²SCAN+rVV10": 0.09, "rev-vdW-DF2": 0.13, "RPBE": 0.2}], "agreement": {"margin": 0.03, "all methods but RPBE": {"on_each_member's_sign": {"agree": 3, "disagree": 0}, "on_each_pair's_order": {"agree": 3, "disagree": 0}}, "all methods": {"on_each_member's_sign": {"agree": 3, "disagree": 0}, "on_each_pair's_order": {"agree": 3, "disagree": 0}}, "rev-vdW-DF2 against r²SCAN+rVV10": {"on_each_member's_sign": {"agree": 3, "disagree": 0}, "on_each_pair's_order": {"agree": 3, "disagree": 0}, "mean_difference": -0.0433, "mean_absolute_difference_as_percent_of_the_mean_size": 24.7, "mean_absolute_difference_in_changes_between_members_as_percent_of_their_mean_size": 51.3}, "RPBE against r²SCAN+rVV10": {"on_each_member's_sign": {"agree": 3, "disagree": 0}, "on_each_pair's_order": {"agree": 3, "disagree": 0}, "mean_difference": -0.0333, "mean_absolute_difference_as_percent_of_the_mean_size": 37.6, "mean_absolute_difference_in_changes_between_members_as_percent_of_their_mean_size": 71.8}}}, {"quantity": "the reaction energy of the ligand's uptake, to the lowest adsorbed product found, in eV", "methods_and_checks": ["Plane-wave PAW DFT on slabs in the DFT code, with no zero-point terms. A learned potential proposed the structures, r²SCAN+rVV10 converged them, and any other method is a single point on those. This sort of step hasn't been checked against measurements. In a related check of 14 measured bonds of H, O, Cl and I atoms to metals, r²SCAN+rVV10 overbound by a mean 12% (28% in the four with a halogen), where RPBE erred by 5%. RPBE has no dispersion term, so can put a state that dispersion binds, as it does a large adsorbed molecule, far too high. The methods' agreement is therefore also counted without it."], "members": [{"member": "F", "note": "Its own record lists a doubt.", "r²SCAN+rVV10": -0.49, "rev-vdW-DF2": -0.52, "RPBE": -0.76}, {"member": "Cl", "note": "Its own record lists a doubt.", "r²SCAN+rVV10": -0.07, "rev-vdW-DF2": -0.09, "RPBE": -0.14}, {"member": "Br", "note": "Its own record lists a doubt.", "r²SCAN+rVV10": -0.01, "rev-vdW-DF2": -0.08, "RPBE": -0.04}], "agreement": {"margin": 0.03, "all methods but RPBE": {"on_each_member's_sign": {"agree": 2, "disagree": 0, "too_close_to_tell": 1}, "on_each_pair's_order": {"agree": 2, "disagree": 0, "too_close_to_tell": 1}}, "all methods": {"on_each_member's_sign": {"agree": 2, "disagree": 0, "too_close_to_tell": 1}, "on_each_pair's_order": {"agree": 2, "disagree": 0, "too_close_to_tell": 1}}, "rev-vdW-DF2 against r²SCAN+rVV10": {"on_each_member's_sign": {"agree": 2, "disagree": 0, "too_close_to_tell": 1}, "on_each_pair's_order": {"agree": 2, "disagree": 0, "too_close_to_tell": 1}, "mean_difference": -0.04, "mean_absolute_difference_as_percent_of_the_mean_size": 21.1, "mean_absolute_difference_in_changes_between_members_as_percent_of_their_mean_size": 10.4}, "RPBE against r²SCAN+rVV10": {"on_each_member's_sign": {"agree": 2, "disagree": 0, "too_close_to_tell": 1}, "on_each_pair's_order": {"agree": 3, "disagree": 0}, "mean_difference": -0.123, "mean_absolute_difference_as_percent_of_the_mean_size": 64.9, "mean_absolute_difference_in_changes_between_members_as_percent_of_their_mean_size": 50.0}}}, {"quantity": "the desorption energy of the lowest adsorbed product found, in eV", "methods_and_checks": ["Plane-wave PAW DFT on slabs in the DFT code, with no zero-point terms. A learned potential proposed the structures, r²SCAN+rVV10 converged them, and any other method is a single point on those. This sort of step hasn't been checked against measurements. In a related check of 14 measured bonds of H, O, Cl and I atoms to metals, r²SCAN+rVV10 overbound by a mean 12% (28% in the four with a halogen), where RPBE erred by 5%. RPBE has no dispersion term, so can put a state that dispersion binds, as it does a large adsorbed molecule, far too high. The methods' agreement is therefore also counted without it."], "members": [{"member": "F", "note": "Its own record lists a doubt.", "r²SCAN+rVV10": 2.19, "rev-vdW-DF2": 1.82, "RPBE": 1.12}, {"member": "Cl", "note": "Its own record lists a doubt.", "r²SCAN+rVV10": 2.59, "rev-vdW-DF2": 2.37, "RPBE": 1.08}, {"member": "Br", "note": "Its own record lists a doubt.", "r²SCAN+rVV10": 2.91, "rev-vdW-DF2": 2.63, "RPBE": 1.08}], "agreement": {"margin": 0.03, "all methods but RPBE": {"on_each_member's_sign": {"agree": 3, "disagree": 0}, "on_each_pair's_order": {"agree": 3, "disagree": 0}}, "all methods": {"on_each_member's_sign": {"agree": 3, "disagree": 0}, "on_each_pair's_order": {"agree": 0, "disagree": 2, "too_close_to_tell": 1}}, "rev-vdW-DF2 against r²SCAN+rVV10": {"on_each_member's_sign": {"agree": 3, "disagree": 0}, "on_each_pair's_order": {"agree": 3, "disagree": 0}, "mean_difference": -0.29, "mean_absolute_difference_as_percent_of_the_mean_size": 11.3, "mean_absolute_difference_in_changes_between_members_as_percent_of_their_mean_size": 20.8}, "RPBE against r²SCAN+rVV10": {"on_each_member's_sign": {"agree": 3, "disagree": 0}, "on_each_pair's_order": {"agree": 0, "disagree": 2, "too_close_to_tell": 1}, "mean_difference": -1.47, "mean_absolute_difference_as_percent_of_the_mean_size": 57.3, "mean_absolute_difference_in_changes_between_members_as_percent_of_their_mean_size": 105.6}}}, {"quantity": "the reaction energy, to the product in the gas, in eV", "methods_and_checks": ["Plane-wave PAW DFT on slabs in the DFT code, with no zero-point terms. A learned potential proposed the structures, r²SCAN+rVV10 converged them, and any other method is a single point on those. This sort of step hasn't been checked against measurements. In a related check of 14 measured bonds of H, O, Cl and I atoms to metals, r²SCAN+rVV10 overbound by a mean 12% (28% in the four with a halogen), where RPBE erred by 5%. RPBE has no dispersion term, so can put a state that dispersion binds, as it does a large adsorbed molecule, far too high. The methods' agreement is therefore also counted without it."], "members": [{"member": "F", "note": "Its own record lists a doubt.", "r²SCAN+rVV10": 1.7, "rev-vdW-DF2": 1.3, "RPBE": 0.36}, {"member": "Cl", "note": "Its own record lists a doubt.", "r²SCAN+rVV10": 2.51, "rev-vdW-DF2": 2.28, "RPBE": 0.94}, {"member": "Br", "note": "Its own record lists a doubt.", "r²SCAN+rVV10": 2.9, "rev-vdW-DF2": 2.55, "RPBE": 1.04}], "agreement": {"margin": 0.03, "all methods but RPBE": {"on_each_member's_sign": {"agree": 3, "disagree": 0}, "on_each_pair's_order": {"agree": 3, "disagree": 0}}, "all methods": {"on_each_member's_sign": {"agree": 3, "disagree": 0}, "on_each_pair's_order": {"agree": 3, "disagree": 0}}, "rev-vdW-DF2 against r²SCAN+rVV10": {"on_each_member's_sign": {"agree": 3, "disagree": 0}, "on_each_pair's_order": {"agree": 3, "disagree": 0}, "mean_difference": -0.327, "mean_absolute_difference_as_percent_of_the_mean_size": 13.8, "mean_absolute_difference_in_changes_between_members_as_percent_of_their_mean_size": 14.2}, "RPBE against r²SCAN+rVV10": {"on_each_member's_sign": {"agree": 3, "disagree": 0}, "on_each_pair's_order": {"agree": 3, "disagree": 0}, "mean_difference": -1.59, "mean_absolute_difference_as_percent_of_the_mean_size": 67.1, "mean_absolute_difference_in_changes_between_members_as_percent_of_their_mean_size": 43.3}}}]}